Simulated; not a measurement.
{"formula": "RbFeMo2O8", "space_group": "P-3m1", "property": "relaxed structure and ground state", "method": {"name": "vdW-DF-cx", "program": "VASP 6.6.1", "in_general": "The crystal is relaxed with density functional theory in VASP, a plane-wave PAW code, using vdW-DF-cx, a nonlocal van der Waals functional, with spin. DFT starts from a learned potential's guess (PET-MAD or PET-OMat) where that lies near the starting structure, and from the starting structure too where the guess goes far. A few collinear magnetic orders are tried wherever a moment survives, and the relaxation keeps the starting symmetry unless such an order lowers it. All this is at 0 K, for perfectly ordered crystals, without zero-point energy, spin–orbit coupling or a Hubbard U. VASP gives the energies, forces and stresses, and our own optimiser moves the atoms and the cell, with the stress corrected for the finite cutoff.", "caveats": ["This functional's exchange is a GGA's, which makes a magnetic insulator's gap far too narrow, or closes it. In our test rev-vdW-DF2 gave NiCl₂ 1.0 eV, where HSE06 gave 4.2."]}, "notes": ["This functional's exchange is a GGA's, which makes a magnetic insulator's gap far too narrow, or closes it. In our test rev-vdW-DF2 gave NiCl₂ 1.0 eV, where HSE06 gave 4.2."], "caution": "Some of these results are doubtful; see the notes after them.", "values": {"volume_Å3_per_atom": 17.42, "density_g_per_cm3": 3.66, "formation_energy_eV_per_atom": -1.912, "band_gap_eV": 1.11, "least_direct_gap_eV": 1.15, "magnetic_order": "antiferromagnetic", "net_spin_moment_μB_per_formula_unit": 0.0, "largest_atomic_spin_moment_μB": 3.76}, "structure": {"cell": {"a": 5.714, "c": 7.393}, "sites": [["Rb", "1a", 0, 0, 0], ["Fe", "1b", 0, 0, 0.5], ["Mo", "2d", "1/3", "2/3", 0.2653], ["O", "2d", "1/3", "2/3", 0.0311], ["O", "6i", 0.1618, 0.8382, 0.3405]], "relaxed_in": "vdW-DF-cx", "starting_structure": "a calculated one from the Materials Project", "before_relaxation": {"space_group": "P-3m1", "cell": {"a": 5.788, "c": 7.877}, "sites": [["Rb", "1a", 0, 0, 0], ["Fe", "1b", 0, 0, 0.5], ["Mo", "2d", "1/3", "2/3", 0.2791], ["O", "2d", "1/3", "2/3", 0.0568], ["O", "6i", 0.1614, 0.8386, 0.3486]]}}, "notes_on_the_results": {"notes": ["Relaxed RbFeMo₂O₈: space group P-3m1, 12 atoms in the primitive cell, 17.42 Å³ per atom, 3.66 g/cm³", "Neighbours: Rb has 12 O (6 at 2.98 and 6 at 3.31 Å). Fe has 6 O at 1.99 Å [FeO₆ octahedron]. Mo has 4 O (1 at 1.73 and 3 at 1.79 Å) [MoO₄ tetrahedron]. O1 has 1 Mo at 1.73 Å and 3 Rb at 3.31 Å. O2 has 1 Mo at 1.79 Å, 1 Fe at 1.99 Å (Mo–O–Fe 162°) and 1 Rb at 2.98 Å. The shortest Rb–Fe distance is 3.70 Å, Fe–Mo 3.73 Å and Rb–Mo 3.84 Å.", "Formation energy: −1.912 eV per atom, from bcc Rb (space group Im-3m), ferromagnetic bcc Fe (space group Im-3m), bcc Mo (space group Im-3m) and O₂ molecules.", "Magnetism: antiferromagnetic, with no net moment. Spins are opposed in 2/3 of the Fe–Fe pairs at 5.71 Å and in none at 7.39 Å. The spins form alternating (100) layers, 4.9 Å apart. The moments within atomic spheres, whose radii are about 0.4 of each atom's shortest bond and so grow with it, are Fe ±3.76, O2 ±0.08 μB.", "This is the lowest state found from five collinear starts. On the structure relaxed from parallel spins, rougher runs with fewer k-points give the states these energies in meV per Fe, by the share of Fe–Fe pairs that are opposed: this order (2/3 at 5.71 Å and none at 7.39 Å), −15.5; 2/3 at 5.71 Å and all at 7.39 Å, −9.5; parallel, 0; none at 5.71 Å and all at 7.39 Å, +2.9. With the full k-points, and relaxed only where that promised a gain, this state lies 14.4 meV per Fe below parallel spins. Relaxing this order promised next to no gain, so its structure is the one to which the parallel start relaxed. The list leaves out the state without moments, which lies at +1125.", "By our own fit to the orders' energies, the Fe–Fe pairs at 5.71 Å favour opposed spins, yet this order has 1/3 of them parallel. So a non-collinear order, which this search leaves out, is likely to be lower.", "Band gap (vdW-DF-cx): 1.11 eV, indirect. The least direct gap is 1.15 eV. That is in the zone of the magnetic cell, which is twice as large as the crystal's primitive cell and folds its bands."]}, "run_times": {"this_calculation": ["VASP, vdW-DF-cx single point, 7 runs (12 atoms): from 38 s (48 k-points, light settings) to 2.1 min (144 k-points, spin-polarised) on 16 vCPUs (AMD EPYC), summing to 10 min.", "VASP, vdW-DF-cx single point, 4 runs (24 atoms, spin-polarised): from 3.0 min (24 k-points, light settings) to 11 min (72 k-points) on 32 vCPUs (AMD EPYC), summing to 29 min.", "The learned potential PET-OMat, finite-difference Hessian to precondition DFT's relaxation, 3 runs (12 atoms): 8 to 11 s each on 4 vCPUs (Intel Xeon), summing to 28 s.", "VASP, vdW-DF-cx relaxation, 3 runs (12 atoms): from 3.8 min (108 k-points, 3 steps) to 7.6 min (48 k-points, spin-polarised, 6 steps) on 16 vCPUs (AMD EPYC), summing to 15 min.", "VASP, vdW-DF-cx single point with band energies (24 atoms, 72 k-points, bands at 114 k-points, spin-polarised): 37 min on 32 vCPUs (AMD EPYC).", "Together these used 42 vCPU-hours."]}}